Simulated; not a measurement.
{"formula": "Ba2OAtF", "space_group": "C2/m", "property": "spin–orbit splittings at the band edges", "method": {"name": "r²SCAN with spin–orbit coupling", "program": "dft", "known_error": "In our tests on 11 semiconductors with no atom heavier than tellurium, r²SCAN's split-off energies were typically 5% under the measured ones (in Carrier and Wei, arXiv:cond-mat/0403409), while its gaps are usually too narrow, and its spin splittings have had only one test against measurement (Sakano et al., arXiv:1205.3005)."}, "notes": ["The bands, and so the gap, were made self-consistent with spin–orbit coupling, with no atom moved.", "The crystal has an inversion, which with time reversal keeps every level twofold, so no band's spins are split.", "Coordinates of k are in the reciprocal axes of the conventional cell.", "The remaining notes are on the crystal's structure and ground state.", "Nearly all the compounds of At from which the hull is built are copies of like elements' compounds, so a missing competing phase is likelier than usual.", "Spin–orbit coupling, left out unless a result names it, is strong in At. In our r²SCAN tests it raised four astatides' formation energies by 0.2 eV per At atom, lowered KAtF₄'s by as much, and narrowed the astatides' gaps by up to 0.9 eV.", "The gap in r²SCAN+rVV10 is typically 20 to 30% too narrow, by our tests.", "With spin–orbit coupling a gap in r²SCAN+rVV10 is usually too narrow, so it needn't be nearer the real one than the gap without."], "values": {"r²SCAN_gap_without_the_coupling_eV": 3.42, "r²SCAN_gap_with_the_coupling_eV": 3.08, "valence_top_at": "zone-boundary point k = (0, 0, 0.5)", "conduction_bottom_at": "Γ", "valence_spin_splitting_meV": 0, "valence_spin_splitting_coefficient_α_eV_Å": 0, "conduction_spin_splitting_meV": 0, "conduction_spin_splitting_coefficient_α_eV_Å": 0}, "structure": {"cell": {"a": 14.23, "b": 4.373, "c": 10.707, "beta": 119.28}, "sites": [["Ba", "4i", 0.034, 0, 0.2975], ["Ba", "4i", 0.35, 0, 0.9425], ["O", "4i", 0.468, 0, 0.8259], ["At", "4i", 0.3289, 0, 0.3671], ["F", "4i", 0.155, 0, 0.9326]], "relaxed_in": "r²SCAN+rVV10", "starting_structure": "a guess, made by putting other elements into another crystal's structure, with its cell estimated from like compounds, by learned potentials and a fit to DFT's volumes"}, "ground_state": {"method": "r²SCAN+rVV10", "program": "dft", "energy_above_hull_meV_per_atom": 0, "magnetic_order": "none"}, "notes_on_the_results": {"notes": ["Without the coupling, neither edge is a threefold level that lies clear of the other bands, so no split-off energy is given."]}, "run_times": {"this_property": ["r²SCAN single point, 2 runs (10 atoms): 18 s (36 k-points) and 58 s (144 k-points) on 4 vCPUs (Intel Xeon).", "r²SCAN single point with band energies (10 atoms, 36 k-points, bands at 86 k-points): 12 s on 16 vCPUs (Intel Xeon).", "r²SCAN single point with band energies (10 atoms, 36 k-points, bands at 28 k-points): 28 s on 4 vCPUs (Intel Xeon).", "r²SCAN+SOC single point with band energies (10 atoms, 36 k-points, with a search for the band edges over many further k-points): 3.4 min on 16 vCPUs (Intel Xeon).", "Together these used 65 vCPU-minutes."]}}